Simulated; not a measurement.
{"formula": "AgAuTe", "space_group": "C2/m", "property": "Seebeck coefficient against doping and temperature", "of": {"carriers": "electrons"}, "method": {"name": "Boltzmann equation at a constant relaxation time, on r²SCAN's bands with spin–orbit coupling and without rVV10", "program": "The DFT code and BoltzTraP2 26.3.1", "known_error": "In our tests on six undoped semimetals at 300 K, it had the wrong sign in four, and missed the measured coefficients by 9 to 177 μV/K. In later tests with the DFT code on ScAs and WSi₂, whose bands overlap by over 1 eV, it had the right signs, and missed their small coefficients by up to 7 μV/K. Our only test on a doped crystal whose bands overlap by over 0.1 eV in r²SCAN was Cu₃SbSe₄, which is really a semiconductor, and there it missed measured coefficients by up to 340 μV/K."}, "notes": ["Each mass is that of one parabolic band with as many electrons and the same conductivity or Seebeck coefficient. Those are of the electrons alone, and count the undoped crystal's own among them.", "The values without an axis are for grains of all orientations side by side. In so low a symmetry the axes are the conductivity's principal ones, which are found anew at each doping and temperature.", "While one sign of carrier conducts, the coefficient depends on how the relaxation time changes with energy, and not on its length. The second set of values has scattering in proportion to the density of states, which in doped crystals missed measurements by more, nearly always falling short, and sometimes had the wrong sign. Among undoped semimetals it had the measured sign in CoSi, NbP, NbAs, TaAs and ScAs, but on r²SCAN's bands not in Fe₂VAl.", "Doping only moves the Fermi level in the static crystal's bands, which is crude at 10²¹ per cm³. Phonon drag and polarons are left out, and whether the crystal can be so doped or so heated isn't calculated."], "caution": "Some of these results are doubtful; see the notes after them.", "structure": {"cell": {"a": 7.625, "b": 6.922, "c": 5.579, "beta": 99.86}, "sites": [["Ag", "4i", 0.0503, 0, 0.2596], ["Au", "4e", 0.25, 0.25, 0], ["Te", "4i", 0.3185, 0, 0.6746]], "relaxed_in": "r²SCAN+rVV10", "starting_structure": "a calculated one from the Alexandria database"}, "values": {"net_doping_per_cm3": [1e+18, 1e+19, 1e+20, 1e+21], "seebeck_coefficient_microvolt_per_K": {"300 K": [8, 8, 7, -7], "600 K": [15, 14, 13, -13], "900 K": [19, 19, 16, -16]}, "seebeck_coefficient_with_scattering_by_density_of_states_microvolt_per_K": {"300 K": [-15, -15, -15, -13], "600 K": [-27, -27, -26, -24], "900 K": [-38, -38, -37, -31]}, "seebeck_coefficient_by_axis_microvolt_per_K": {"best conducting": {"300 K": [9, 9, 6, -13], "600 K": [17, 16, 9, -23], "900 K": [19, 18, 9, -29]}, "second": {"300 K": [8, 8, 10, -12], "600 K": [18, 18, 23, -20], "900 K": [30, 31, 37, -27]}, "third": {"300 K": [5, 5, 4, 17], "600 K": [8, 8, 6, 30], "900 K": [8, 8, 5, 41]}}, "conductivity_over_relaxation_time_1e18_per_ohm_m_s": {"300 K": [83, 83, 82, 81], "600 K": [84, 84, 83, 83], "900 K": [87, 87, 85, 87]}, "conductivity_over_relaxation_time_by_axis_1e18_per_ohm_m_s": {"best conducting": {"300 K": [100, 100, 99, 120], "600 K": [100, 100, 100, 130], "900 K": [110, 110, 110, 130]}, "second": {"300 K": [77, 77, 75, 78], "600 K": [78, 78, 76, 80], "900 K": [79, 78, 76, 84]}, "third": {"300 K": [71, 71, 70, 41], "600 K": [72, 72, 72, 43], "900 K": [74, 74, 74, 46]}}, "undoped_seebeck_coefficient_microvolt_per_K": {"300 K": 8, "600 K": 15, "900 K": 19}, "undoped_seebeck_coefficient_with_scattering_by_density_of_states_microvolt_per_K": {"300 K": -15, "600 K": -27, "900 K": -38}, "undoped_seebeck_coefficient_by_axis_microvolt_per_K": {"best conducting": {"300 K": 9, "600 K": 17, "900 K": 19}, "second": {"300 K": 8, "600 K": 18, "900 K": 30}, "third": {"300 K": 5, "600 K": 8, "900 K": 8}}, "undoped_conductivity_over_relaxation_time_1e18_per_ohm_m_s": {"300 K": 83, "600 K": 84, "900 K": 87}, "undoped_conductivity_over_relaxation_time_by_axis_1e18_per_ohm_m_s": {"best conducting": {"300 K": 100, "600 K": 100, "900 K": 110}, "second": {"300 K": 77, "600 K": 78, "900 K": 79}, "third": {"300 K": 71, "600 K": 72, "900 K": 74}}, "undoped_carriers_of_each_sign_per_cm3": {"300 K": 4.5e+20, "600 K": 4.7e+20, "900 K": 5.2e+20}, "fermi_level_above_the_conduction_band_bottom_eV": {"300 K": [0.67, 0.67, 0.69, 0.94], "600 K": [0.68, 0.68, 0.7, 0.94], "900 K": [0.7, 0.7, 0.72, 0.95]}, "conductivity_mass_in_electron_masses": {"300 K": [0.24, 0.24, 0.25, 0.35], "600 K": [0.25, 0.25, 0.26, 0.36], "900 K": [0.26, 0.27, 0.27, 0.36]}, "seebeck_mass_in_electron_masses": {"300 K": [0.29, 0.29, 0.29, 0.32], "600 K": [0.29, 0.29, 0.29, 0.34], "900 K": [0.3, 0.3, 0.3, 0.35]}, "highest_power_factor_over_relaxation_time_1e10_W_per_m_K2_s": {"300 K": 0.45, "600 K": 1.4, "900 K": 2.2}, "doping_at_that_power_factor_per_cm3": {"300 K": 1e+21, "600 K": 1e+21, "900 K": 1e+21}, "seebeck_coefficient_at_that_power_factor_microvolt_per_K": {"300 K": -7, "600 K": -13, "900 K": -16}, "overlap_of_these_bands_eV": 0.91}, "ground_state": {"method": "r²SCAN+rVV10", "program": "dft", "energy_above_hull_meV_per_atom": 21, "magnetic_order": "none"}, "notes_on_the_results": {"notes": ["The undoped crystal's own electrons and holes change the coefficient by 10 μV/K or more up to 10²⁰ per cm³ at 300 K, up to 10²⁰ at 600 K and up to 10²¹ at 900 K, and the second set's often at heavier doping and lower temperature too. Those values, of which some even have their sign reversed, hang on the overlap, and on giving electrons and holes the same relaxation time. r²SCAN can close a real gap. HSE06 gives these bands no gap.", "The bands have an overlap of 0.91 eV, against an overlap of 0.91 eV without spin–orbit coupling. A narrow gap or an overlap can change much with the method, and these results with it.", "Within 0.3 eV of their bottom, the conduction bands have minima at a point near k = (0.86, 0, −0.19) (2 valleys). Here k is in the reciprocal axes of the conventional cell. Valleys with a barrier of under 15 meV between them count as one.", "BoltzTraP2 interpolated the bands from 619 k-points that symmetry leaves distinct, and misses further points in and around the overlap by about 6 meV.", "If the real crystal has a gap, even HSE06 may leave it too narrow or closed, since the structure was relaxed without one, which can move the bonds that set it.", "The undoped values hang on the overlap, and the coefficient above all on the assumption that electrons and holes have the same relaxation time. At 300, 600 and 900 K the two sets disagree even in its sign, so the bands alone don't settle it.", "The highest power factor is sought among the dopings of 10¹⁷ to 10²¹ per cm³ that give the coefficient the carriers' own sign, and leave the Fermi level within 0.5 eV of the overlap. At 300, 600 and 900 K it is still rising at one of those limits. At 300, 600 and 900 K its coefficient is under 100 μV/K in size, so the carriers' own conduction of heat would leave a poor thermoelectric.", "The remaining notes are on the crystal's structure and ground state.", "The crystal's relaxation began in space group P2_1/c with 12 atoms in the primitive cell, and ended within 0.03 Å of the higher symmetry of space group C2/m."]}, "run_times": {"this_property": ["r²SCAN single point, 2 runs (6 atoms): 7 s (60 k-points) and 29 s (648 k-points) on 4 vCPUs (AMD EPYC).", "r²SCAN single point with band energies (6 atoms, 320 k-points, bands at 418 k-points): 15 s on 16 vCPUs (AMD EPYC).", "r²SCAN+SOC single point with band energies, 3 runs (6 atoms, 336 k-points): from 14 s (bands at 88 k-points) to 45 s (bands at 309 k-points) on 16 vCPUs, summing to 95 s.", "BoltzTraP2, band interpolation and Boltzmann transport (6 atoms, 5 bands, 619 irreducible k-points): 8 s on 4 vCPUs (AMD EPYC).", "BoltzTraP2, band interpolation and search for valleys (6 atoms, 5 bands, 619 irreducible k-points): 5 s on 4 vCPUs (AMD EPYC).", "Together these used 33 vCPU-minutes."]}}